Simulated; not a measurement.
{"formula": "Ba2CaAl2P4", "space_group": "C2/m", "property": "point defect", "of": {"defect": "Li on Ca's site"}, "method": {"name": "HSE06 supercell at one k-point, with the atoms held where r²SCAN+rVV10 left them after a search in PBEsol, and corrected for its size", "program": "VASP 6.6.1, with our DFT code for the band gap and the permittivities, and pydefect 0.10.1 for the correction"}, "notes": ["Charges from +1 to −1 were calculated, in a supercell of 54 atoms whose images lie 10.7 Å apart. There, at one mean-value k-point, away from Γ, VASP relaxed ten defect structures with PBEsol, and then, with r²SCAN+rVV10, the best at each charge that the defect held. A relaxation stops, often at its first step in the second functional, once it is predicted to gain under 4 meV more in the first or 8 meV in the second, and that gain is counted. One that runs out of steps may have up to 50 meV left. The size correction (after Kumagai and Oba) uses a static permittivity of 14.5 to 17.1 by axis.", "This Li has no valence electron left to give once the defect's charge is −1, so at +1 the further holes are on the host's atoms. Only the nearest neighbours are listed, so longer bonds may be left out."], "caution": "The crystal's structure or ground state is in some doubt; see the notes after the results.", "values": {"host_band_gap_eV": 1.01, "stable_charges": [1, -1], "transition_levels": [{"charges": "+1/-1", "above_valence_band_eV": 0.26, "below_conduction_band_eV": 0.76}]}, "structure": {"cell": {"a": 15.568, "b": 4.015, "c": 7.581, "beta": 109.69}, "sites": [["Ba", "4i", 0.1233, 0, 0.5421], ["Ca", "2a", 0, 0, 0], ["Al", "4i", 0.329, 0, 0.0229], ["P", "4i", 0.2109, 0, 0.1747], ["P", "4i", 0.4723, 0, 0.2469]], "relaxed_in": "r²SCAN+rVV10", "starting_structure": "a calculated one from the Alexandria database"}, "ground_state": {"method": "r²SCAN+rVV10", "program": "our DFT code", "energy_above_hull_meV_per_atom": 6, "magnetic_order": "none"}, "notes_on_the_results": {"notes": ["VASP then ran HSE06 on two of the defect's structures and on the perfect cell, with the atoms held. Those are the states that were stable in r²SCAN or might become so, and the hybrid hasn't tested any other charge. The valence-band top is the perfect cell's highest level, moved by r²SCAN's step from its k-point to the true top, and the gap of 1.0 eV is HSE06's by our DFT code.", "As the Fermi level rises through the gap, the defect's charge goes from +1 to −1. (+1/−1) lies 0.26 eV above the valence-band top and 0.76 eV below the conduction-band bottom. It takes more than one electron at once (negative U), and there the charge 0 lies 0.22 eV higher by a hydrogen-like estimate.", "Counting from the valence-band top, the study from r²SCAN+rVV10's energies, in the same gap, has (+1/−1) at 0.19 eV.", "At a charge of −1, it has 6 P at 2.81 to 3.17 Å and 4 Al at 3.31 to 3.36 Å, where Ca had 6 P at 2.87 to 3.10 Å and 4 Al at 3.38 Å. At a charge of +1, it has 5 P at 2.55 to 2.82 Å and 2 Al at 2.98 Å, where Ca had 6 P at 2.87 to 3.10 Å and 4 Al at 3.38 Å (of which 2 Al are now 3.75 Å away and 1 P is now 3.70 Å away), and lies 0.6 Å off the site, and 2 P atoms have moved 0.9 Å towards the defect's site, and two P have formed a bond of 2.30 Å.", "The remaining notes are on the crystal's structure and ground state.", "At its size, the gap in r²SCAN+rVV10 is typically 20 to 40% too narrow, by our tests, and can be under half the real one."], "on_the_method": {"known_error": "Only two deep acceptors' levels were checked, which were 0.06 and 0.13 eV deeper than measured."}}, "run_times": {"this_property": ["Our DFT code, r²SCAN single point, 2 runs (9 atoms): 9 s (48 k-points) and 17 s (200 k-points) on 4 vCPUs (AMD EPYC).", "Our DFT code, r²SCAN single point with band energies (9 atoms, 108 k-points, bands at 179 k-points): 9 s on 16 vCPUs (AMD EPYC).", "Our DFT code, r²SCAN single point with band energies, 2 runs (9 atoms, 108 k-points): 12 s (bands at 37 k-points) and 20 s (bands at 32 k-points) on 4 vCPUs (AMD EPYC).", "Our DFT code, HSE06 single point with band energies (9 atoms, 80 k-points, bands at 3 k-points): 2.0 min on 16 vCPUs (AMD EPYC).", "Our DFT code, r²SCAN single point with band energies (9 atoms, 96 k-points, bands at 4 k-points): 12 s on 4 vCPUs (AMD EPYC).", "Our DFT code, r²SCAN DFPT Γ-point phonons, permittivity and Born charges with their ground state (9 atoms, 200 k-points, 945-point k-mesh for the density and further k-points of its own for the field's response): 1.7 min on 16 vCPUs (AMD EPYC).", "pydefect, finite-size charge corrections, 11 runs: 2 to 3 s each on 4 vCPUs (Intel Xeon), summing to 23 s.", "Its runs, timed or not, include those on the perfect crystal, and the semilocal search for the defect's structures."]}}